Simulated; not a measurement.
{"formula": "BeSe", "space_group": "P6_3mc", "property": "point defect", "of": {"defect": "Li on Be's site"}, "method": {"name": "DD-RSH-CAM supercell at one k-point, with the atoms held where r²SCAN left them after a search in PBEsol, and corrected for its size", "program": "VASP 6.6.1, with our DFT code for the band gap and the permittivities, and pydefect 0.10.1 for the correction", "known_error": "Four deep acceptors' levels were 0.4 to 1.2 eV deeper than measured."}, "notes": ["Charges from +1 to −1 were calculated, in a supercell of 56 atoms whose images lie 9.6 Å apart. There, at one mean-value k-point, away from Γ, VASP relaxed eight defect structures with PBEsol, and then, with r²SCAN, the best at each charge that the defect held. A relaxation stops, often at its first step in the second functional, once it is predicted to gain under 4 meV more in the first or 8 meV in the second, and that gain is counted. One that runs out of steps may have up to 50 meV left. The size correction (after Kumagai and Oba) uses a static permittivity of 7.3 to 7.7 by axis.", "The remaining notes are on the crystal's structure and ground state.", "The gap in r²SCAN is typically 20 to 30% too narrow, by our tests."], "caution": "Some of these results are doubtful; see the notes after them.", "structure": {"cell": {"a": 3.64, "c": 6.004}, "sites": [["Be", "2b", "1/3", "2/3", 0], ["Se", "2b", "1/3", "2/3", 0.3738]], "relaxed_in": "r²SCAN", "starting_structure": "a calculated one from the Alexandria database"}, "values": {"stable_charges": null, "transition_levels": null}, "ground_state": {"method": "r²SCAN", "program": "our DFT code", "energy_above_hull_meV_per_atom": 7, "magnetic_order": "none"}, "notes_on_the_results": {"notes": ["VASP then ran DD-RSH-CAM on two of the defect's structures and on the perfect cell, with the atoms held. Those are the states that were stable in r²SCAN or might become so, and the hybrid hasn't tested any other charge. The valence-band top is the perfect cell's highest level, moved by r²SCAN's step from its k-point to the true top, and the gap of 4.6 eV is DD-RSH-CAM's by our DFT code. DD-RSH-CAM's share of exact exchange falls from 100% at short range to 18% at long range, which is the inverse of the crystal's electronic permittivity, and is half way between at 0.4 Å.", "Its levels in DD-RSH-CAM aren't settled, since at a charge of 0 a carrier has a wide orbital, which in so small a cell gains up to 0.3 eV too much by exchange with itself.", "Counting from the valence-band top, the study from r²SCAN's energies, in HSE06's gap of 4.1 eV, has (0/−1) at 0.22 eV. That puts (0/−1) 3.90 eV below HSE06's conduction-band bottom. That study's energy at a charge of 0 isn't plain r²SCAN's, whose self-interaction tends to spread a carrier. The trapped hole's energy is taken from its orbital, as calculated in the same structure without that carrier.", "These further numbers aren't settled. By DD-RSH-CAM's own states, at 0 and −1, (0/−1) lies 0.18 eV above the valence-band top. The energy of so spread a hole depends on the cell. At its one k-point, the perfect crystal's highest filled level lies 0.21 eV below the valence-band top, and the hole gains up to 0.33 eV by exchange with itself.", "The remaining notes are on the crystal's structure and ground state.", "The crystal lies 7 meV per atom above another structure of this formula, one from the Materials Project in space group F-43m."]}, "run_times": {"this_property": ["Our DFT code, r²SCAN DFPT permittivity and Born charges with their ground state (4 atoms, 196 k-points, further k-points of its own for the field's response): 13 s on 4 vCPUs (AMD EPYC).", "Our DFT code, RPA@r²SCAN dielectric matrix at one q-point with its ground state (4 atoms, 18 k-points, 618 empty bands, 150 eV screening cutoff): 27 s on 4 vCPUs (Intel Xeon).", "Our DFT code, DD-RSH-CAM single point (4 atoms, 75 k-points): 11 s on 16 vCPUs (Intel Xeon).", "Our DFT code, DD-RSH-CAM's screened stand-in single point with band energies (4 atoms, 75 k-points, bands at 4 k-points): 17 s on 16 vCPUs (Intel Xeon).", "Our DFT code, r²SCAN single point (4 atoms, 196 k-points): 4 s on 4 vCPUs (Intel Xeon).", "Our DFT code, HSE06 single point with band energies (4 atoms, 75 k-points, bands at 4 k-points): 7 s on 16 vCPUs (AMD EPYC).", "Our DFT code, r²SCAN single point with band energies (4 atoms, 320 k-points, bands at 4 k-points): 4 s on 4 vCPUs (Intel Xeon).", "Our DFT code, r²SCAN DFPT Γ-point phonons, permittivity and Born charges with their ground state (4 atoms, 196 k-points, further k-points of its own for the field's response): 19 s on 4 vCPUs (AMD EPYC).", "pydefect, finite-size charge corrections, 11 runs: 1 to 2 s each on 4 vCPUs, summing to 21 s.", "Its runs, timed or not, include those on the perfect crystal, and the semilocal search for the defect's structures."]}}